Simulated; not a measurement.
{"formula": "BaYCuSe3", "space_group": "Cmcm", "property": "point defect", "of": {"defect": "interstitial H"}, "method": {"name": "HSE06 supercell at one k-point, with the atoms held where r²SCAN+rVV10 left them after a search in PBEsol, and corrected for its size", "program": "VASP 6.6.1, with our DFT code for the band gap and the permittivities, and pydefect 0.10.1 for the correction", "known_error": "Hydrogen's levels were 0.09 eV from measured ones on average in eight semiconductors."}, "notes": ["Charges from +1 to −1 were calculated, in a supercell of 60 atoms whose images lie 10.6 Å apart. There, at one mean-value k-point, away from Γ, VASP relaxed 13 defect structures with PBEsol, and then, with r²SCAN+rVV10, the best at each charge that the defect held. A relaxation stops, often at its first step in the second functional, once it is predicted to gain under 4 meV more in the first or 8 meV in the second, and that gain is counted. One that runs out of steps may have up to 50 meV left. The size correction (after Kumagai and Oba) uses a static permittivity of 12.4 to 15.9 by axis.", "Only its likeliest places were calculated, so a lower one may have been missed. Only the nearest neighbours are listed, so longer bonds may be left out.", "The remaining notes are on the crystal's structure and ground state.", "r²SCAN+rVV10 puts Cu's and Ag's filled d levels too high, so such a compound's gap is typically 0.6 to 1.1 eV too narrow, and can close."], "values": {"host_band_gap_eV": 1.78, "stable_charges": [1, -1], "transition_levels": [{"charges": "+1/-1", "above_valence_band_eV": 1.28, "below_conduction_band_eV": 0.5}]}, "structure": {"cell": {"a": 4.148, "b": 13.908, "c": 10.591}, "sites": [["Ba", "4c", 0, 0.2538, 0.25], ["Y", "4a", 0, 0, 0], ["Cu", "4c", 0, 0.533, 0.25], ["Se", "4c", 0, 0.9321, 0.25], ["Se", "8f", 0, 0.3648, 0.5616]], "relaxed_in": "r²SCAN+rVV10", "starting_structure": "a calculated one from the Materials Project"}, "ground_state": {"method": "r²SCAN+rVV10", "program": "our DFT code", "energy_above_hull_meV_per_atom": 0, "magnetic_order": "none"}, "notes_on_the_results": {"notes": ["VASP then ran HSE06 on three of the defect's structures and on the perfect cell, with the atoms held. Those are the states that were stable in r²SCAN or might become so, and the hybrid hasn't tested any other charge. The valence-band top is the perfect cell's highest level, moved by r²SCAN's step from its k-point to the true top, and the gap of 1.8 eV is HSE06's by our DFT code.", "As the Fermi level rises through the gap, the defect's charge goes from +1 to −1. (+1/−1) lies 1.28 eV above the valence-band top and 0.50 eV below the conduction-band bottom. It takes more than one electron at once (negative U), and there the charge 0 lies 0.18 eV higher.", "Counting from the valence-band top, the study from r²SCAN+rVV10's energies, in the same gap, has (+1/−1) at 1.21 eV.", "At a charge of +1, it has 1 Se at 1.46 Å. At a charge of −1, it has 1 Cu at 1.73 Å and 2 Y at 2.09 to 2.12 Å."]}, "run_times": {"this_property": ["Our DFT code, r²SCAN single point, 2 runs (12 atoms): 16 s (144 k-points) and 19 s (48 k-points) on 4 vCPUs (AMD EPYC).", "Our DFT code, r²SCAN single point with band energies, 2 runs (12 atoms, 48 k-points): 17 s (bands at 8 k-points) and 29 s (bands at 52 k-points) on 4 vCPUs (AMD EPYC).", "Our DFT code, HSE06 single point with band energies (12 atoms, 81 k-points, bands at 2 k-points): 4.0 min on 16 vCPUs (AMD EPYC).", "Our DFT code, r²SCAN single point with band energies (12 atoms, 96 k-points, bands at 4 k-points): 18 s on 4 vCPUs (AMD EPYC).", "Our DFT code, r²SCAN DFPT Γ-point phonons, permittivity and Born charges with their ground state (12 atoms, 96 k-points, further k-points of its own for the field's response): 79 s on 16 vCPUs (AMD EPYC).", "pydefect, finite-size charge corrections, 15 runs: 2 to 3 s each on 4 vCPUs (AMD EPYC), summing to 42 s.", "Its runs, timed or not, include those on the perfect crystal, and the semilocal search for the defect's structures."]}}